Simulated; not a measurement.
{"material": "amorphous Si₉₁Al₉ oxynitride with 84% N", "family": "silicate glasses and oxynitrides", "design": {"base": "Si", "second": "Al", "second_percent": 9, "third": null, "third_percent": 0, "fourth": null, "fourth_percent": 0, "nitrogen": 84}, "nominal_atomic_percent": {"Al": 3.79, "N": 48.66, "O": 9.27, "Si": 38.29}, "method": "One cell of this glass, which learned potentials quenched from the melt and DFT then relaxed. One cell's values scatter about the glass's. Springs kept the hot anions from pairing. So fast a quench leaves more disorder than a real glass has, and the composition may really crystallise or unmix. VASP then calculated the cells in r²SCAN+rVV10 at one k-point, without spin. A cell counts as relaxed if no force is over 0.15 eV/Å. A learned potential proposes how the ions follow a strain or a field, and directions in which it slides are pinned. That can leave one cell's modulus a fifth too high. The moduli are Voigt's averages, an upper bound. Neighbours are counted within 1.32 times the cation's usual distance to its three nearest anions, and their means are over the cations. The mean bond length averages each kind of bond's median. The formation energy is from the elements' crystals and molecules, whose runs had their own cutoff and k-meshes, with no correction. The electrons' responses are plain r²SCAN's. The spectrum is of independent electrons on a finer mesh, with the empty bands raised by HSE06's shift. Tauc's line is fitted where α is 30,000 to 200,000 per cm, and no gap is given where it ends well below the cells' lowest transitions. The index is at 633 nm, from ε∞ in a finite field, with that spectrum's dispersion.", "check_against_measurements": {"summary": "Against measurements on dense films and bulk glasses of oxides and oxynitrides, this method's mean error, and its root-mean-square error in a change, were: density 1% low and 5% (45 cases); Young's modulus 18% low and 21% (29 cases); index 1% high and 3% (34 cases); dielectric constant κ 3% low and 37% (76 cases); Tauc gap 13% low and 23% (31 cases, and 1 with no value). Over amorphous materials of all sorts, they were 1% high and 2% for 50 bond lengths, and 1% high and 13% for 53 coordination numbers. No formation energy or thermal conductivity was compared.", "properties": {"density": {"bar": "met", "least_change_taken_as_resolved": "12%"}, "Young's modulus": {"bar": "missed, with an error in a change of 21% (23% among films), against a bar of 11% and 64% for predicting no change", "least_change_taken_as_resolved": "26%"}, "refractive index": {"bar": "missed, with an error in a change of 4.1% among films, against a bar of 3.5% and 19% for predicting no change", "least_change_taken_as_resolved": "7%"}, "dielectric constant κ": {"bar": "missed, with an error in a change of 37% (45% among films), against a bar of 15% and 90% for predicting no change", "least_change_taken_as_resolved": "45%"}, "Tauc gap": {"bar": "missed, with an error in a change of 23%, against a bar of 9% and 39% for predicting no change", "least_change_taken_as_resolved": "26%"}, "mean bond length": {"bar": "missed, with an error in a change of 2.7% among films, against a bar of 2% and 22% for predicting no change", "least_change_taken_as_resolved": "4%"}, "mean coordination number": {"bar": "missed, with an error in a change of 13% (15% among films), against a bar of 10% and 69% for predicting no change", "least_change_taken_as_resolved": "17%"}}}, "atoms_in_the_cell": {"Al": 4, "N": 50, "O": 9, "Si": 39}, "density_g_per_cm3": 2.945, "youngs_modulus_gpa": 211.308, "mean_coordination": 4.093, "mean_bond_length_angstrom": 1.749, "formation_energy_ev_per_atom": -1.341, "static_dielectric_constant": 7.963, "refractive_index": 1.953, "tauc_gap_ev": 4.766, "bulk_modulus_gpa": 130.455, "shear_modulus_gpa": 85.895, "electronic_dielectric_constant": 3.715, "hse06_gap_between_levels_at_gamma_ev": 4.294, "failures": [], "structure_from_the_learned_potential": {"cubic_cell_side_angstrom": 10.519, "positions_angstrom": {"Al": [[0.47, 9.008, 5.352], [0.304, 1.57, 6.288], [8.662, 5.108, 0.154], [4.408, 6.476, 0.996]], "N": [[2.413, 3.668, 9.999], [7.203, 2.52, 5.332], [1.997, 5.405, 8.053], [1.511, 2.992, 5.572], [7.911, 6.869, 6.976], [5.66, 2.017, 3.52], [6.209, 1.305, 0.844], [3.349, 6.058, 5.268], [4.658, 5.635, 2.613], [8.562, 9.291, 8.249], [10.074, 4.411, 9.651], [3.545, 9.539, 7.691], [4.864, 3.83, 10.098], [6.91, 10.066, 4.326], [3.665, 3.85, 7.414], [6.588, 7.684, 3.679], [2.037, 10.007, 1.453], [6.373, 0.268, 8.733], [1.763, 7.94, 6.541], [7.112, 4.774, 3.378], [0.6, 3.003, 7.856], [9.285, 8.289, 5.177], [6.324, 6.741, 1.1], [4.763, 10.124, 2.63], [0.88, 10.382, 6.609], [10.028, 9.712, 0.046], [0.728, 8.145, 8.816], [1.658, 8.25, 4.035], [9.25, 5.74, 1.904], [5.243, 0.801, 6.29], [3.976, 1.465, 8.973], [8.867, 1.079, 1.981], [5.576, 5.756, 7.285], [9.041, 8.706, 2.496], [3.428, 7.862, 1.765], [7.038, 5.311, 9.249], [6.435, 2.821, 8.102], [4.904, 4.189, 4.936], [10.329, 5.985, 7.035], [6.391, 7.828, 9.115], [8.464, 4.193, 7.148], [7.658, 3.527, 0.424], [4.045, 6.267, 9.677], [7.337, 9.459, 0.561], [0.812, 7.705, 1.204], [3.531, 1.786, 1.318], [1.097, 1.875, 2.914], [4.517, 9.732, 10.452], [4.228, 8.83, 5.056], [8.885, 7.288, 10.396]], "O": [[9.87, 1.21, 4.753], [6.166, 8.887, 6.729], [9.281, 5.652, 4.657], [8.626, 1.371, 7.303], [0.862, 1.872, 0.247], [8.523, 1.223, 9.901], [2.572, 4.192, 3.298], [1.97, 10.089, 9.43], [9.491, 3.397, 3.287]], "Si": [[9.986, 4.492, 7.925], [5.553, 6.356, 8.941], [1.143, 6.788, 7.695], [9.834, 1.804, 3.25], [7.855, 1.912, 0.758], [3.785, 9.454, 1.432], [5.373, 1.488, 7.928], [6.102, 10.41, 10.39], [9.215, 6.713, 5.891], [1.856, 1.307, 1.468], [0.803, 3.205, 9.72], [1.743, 3.023, 3.957], [7.187, 7.79, 0.124], [7.277, 5.411, 7.531], [9.612, 8.536, 9.359], [7.693, 2.714, 6.938], [5.067, 1.267, 2.141], [3.603, 10.348, 9.166], [1.974, 3.853, 7.067], [3.761, 2.617, 10.305], [2.87, 7.711, 5.181], [8.049, 8.692, 3.987], [8.823, 4.891, 3.3], [3.358, 4.777, 9.053], [1.103, 9.148, 0.125], [7.252, 8.275, 7.702], [8.844, 9.955, 1.318], [1.763, 9.358, 7.638], [1.895, 8.213, 2.392], [6.271, 6.206, 2.742], [5.512, 9.073, 3.853], [3.843, 5.086, 3.919], [4.399, 4.993, 6.341], [6.269, 3.504, 4.211], [8.079, 0.41, 8.558], [6.471, 3.724, 9.686], [4.752, 9.64, 6.478], [6.315, 1.087, 4.896], [9.679, 7.323, 1.524]]}}, "structure_relaxed_by_dft": {"cubic_cell_side_angstrom": 10.49, "positions_angstrom": {"Al": [[0.469, 9.009, 5.339], [0.275, 1.56, 6.29], [8.628, 5.118, 0.137], [4.392, 6.464, 0.994]], "N": [[2.401, 3.664, 9.982], [7.186, 2.515, 5.316], [2.002, 5.383, 8.025], [1.472, 2.996, 5.559], [7.886, 6.856, 6.948], [5.655, 2.007, 3.505], [6.189, 1.314, 0.833], [3.327, 6.035, 5.243], [4.65, 5.609, 2.596], [8.547, 9.27, 8.221], [10.044, 4.411, 9.626], [3.54, 9.504, 7.671], [4.848, 3.824, 10.059], [6.895, 10.035, 4.316], [3.658, 3.824, 7.389], [6.582, 7.654, 3.671], [2.03, 9.978, 1.457], [6.359, 0.272, 8.697], [1.77, 7.916, 6.528], [7.097, 4.75, 3.367], [0.597, 2.986, 7.849], [9.265, 8.28, 5.174], [6.302, 6.726, 1.096], [4.761, 10.096, 2.618], [0.868, 10.357, 6.609], [10.002, 9.686, 0.051], [0.731, 8.116, 8.796], [1.635, 8.236, 4.026], [9.207, 5.724, 1.897], [5.221, 0.803, 6.265], [3.961, 1.462, 8.953], [8.837, 1.08, 1.977], [5.557, 5.731, 7.269], [9.024, 8.677, 2.489], [3.42, 7.836, 1.781], [7.035, 5.297, 9.222], [6.426, 2.817, 8.082], [4.888, 4.173, 4.916], [10.306, 5.97, 7.014], [6.375, 7.813, 9.089], [8.451, 4.186, 7.12], [7.639, 3.532, 0.44], [4.033, 6.254, 9.657], [7.316, 9.436, 0.562], [0.815, 7.673, 1.196], [3.522, 1.779, 1.321], [1.085, 1.851, 2.909], [4.506, 9.701, 10.426], [4.208, 8.8, 5.03], [8.858, 7.261, 10.367]], "O": [[9.826, 1.186, 4.749], [6.147, 8.866, 6.698], [9.257, 5.642, 4.642], [8.625, 1.377, 7.275], [0.862, 1.857, 0.238], [8.499, 1.226, 9.871], [2.552, 4.181, 3.279], [1.968, 10.053, 9.408], [9.49, 3.389, 3.29]], "Si": [[9.965, 4.483, 7.902], [5.541, 6.341, 8.921], [1.15, 6.763, 7.675], [9.801, 1.788, 3.249], [7.832, 1.917, 0.758], [3.778, 9.423, 1.431], [5.351, 1.492, 7.9], [6.088, 10.387, 10.355], [9.196, 6.702, 5.873], [1.849, 1.299, 1.466], [0.793, 3.2, 9.698], [1.715, 3.017, 3.944], [7.166, 7.775, 0.125], [7.26, 5.395, 7.501], [9.59, 8.513, 9.332], [7.678, 2.713, 6.916], [5.051, 1.264, 2.127], [3.598, 10.316, 9.141], [1.97, 3.826, 7.042], [3.744, 2.61, 10.283], [2.851, 7.686, 5.157], [8.035, 8.668, 3.984], [8.802, 4.872, 3.291], [3.355, 4.761, 9.031], [1.101, 9.117, 0.129], [7.234, 8.26, 7.676], [8.818, 9.93, 1.317], [1.756, 9.329, 7.621], [1.882, 8.188, 2.39], [6.261, 6.182, 2.736], [5.497, 9.039, 3.835], [3.827, 5.063, 3.899], [4.379, 4.975, 6.32], [6.252, 3.491, 4.194], [8.066, 0.412, 8.526], [6.461, 3.713, 9.665], [4.732, 9.614, 6.45], [6.302, 1.082, 4.879], [9.656, 7.299, 1.523]]}}, "run_times": ["melt and quench on the learned potential PET-MAD-S 1.6 (with VASP's single points, to correct its pressure), 6 runs (100 to 102 atoms): 3,548 to 8,626 s each on 4 vCPUs (AMD EPYC, Intel Xeon).", "r²SCAN+rVV10 relaxation in VASP, 6 runs (100 to 102 atoms): 256 to 496 s each on 16 vCPUs (AMD EPYC).", "r²SCAN response to a field in VASP, 4 runs (100 to 102 atoms): 509 to 1,233 s each on 16 vCPUs (AMD EPYC).", "r²SCAN+rVV10 force constants in VASP, 4 runs (100 to 102 atoms): 323 to 693 s each on 16 vCPUs (AMD EPYC, Intel Xeon).", "r²SCAN+rVV10 elastic constants in VASP, 6 runs (100 to 102 atoms): 568 to 1,482 s each on 16 vCPUs (AMD EPYC).", "HSE06 levels in VASP, 4 runs (100 to 102 atoms): 83 to 260 s each on 16 vCPUs (AMD EPYC, Intel Xeon).", "r²SCAN optical spectrum in VASP, 4 runs (100 to 102 atoms): 283 to 503 s each on 16 vCPUs (AMD EPYC, Intel Xeon)."]}